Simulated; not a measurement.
{"formula": "NH4V(NH3)O(PO4)", "space_group": "P2_1", "property": "surface energy and band edges", "of": {"face": "(1 0 0)", "termination": "H, with H at 0.10 Å and H at 0.26 Å beneath it as cut"}, "method": {"name": "r²SCAN+U+rVV10 (U = 1 eV on V) on a slab, with HSE06 for the band edges that are marked so", "program": "dft", "known_error": "Magnets with a gap are untested, and on ten faces of other crystals ionisation energies were on average 0.8 eV too low in r²SCAN and 0.4 eV off in HSE06, and up to 1.7 and 1.1 too low. No slab in those tests had a U."}, "notes": ["The slab was started in the crystal's magnetic order, and no other was tried at the face.", "Layers, chains or molecules can stay where the learned potential left them, with forces under the limit, so the outer atoms' moves are unsure.", "The moments are sizes, for each element's outermost atoms, however deep those lie. Each is within a sphere whose radius is about 0.4 of its atom's shortest bond, so a change in that bond at the face changes the value by that alone.", "The cut breaks only hydrogen bonds, 9.9 H···O (1.85 to 2.02 Å) per nm², for the two new faces together.", "In the slab's middle, the orbitals that have a U started from the crystal's own filling. Near its faces they went on from a thinner slab's, which had started from that too. The free atoms were slightly shaken. The outer ions' other fillings weren't searched, and one may lie lower.", "The slab is bare and stoichiometric. A learned potential (PET-OMat) chose its cut and starting positions, from which r²SCAN+U+rVV10 relaxed it, with its middle held. A reconstruction may have been missed.", "The remaining notes are on the crystal's structure and ground state.", "r²SCAN+U+rVV10 can choose the wrong magnetic order, or give one to a crystal that really has none.", "A U can give moments to a compound with one d electron that really has none, as it does the metal SrVO₃, and VO₂, whose ions really pair."], "caution": "Some of these results are doubtful; see the notes after them.", "values": {"surface_energy_J_per_m2": 0.26, "ionisation_energy_eV": 4.56, "electron_affinity_eV": 2.02, "ionisation_energy_hse06_eV": 5.59, "electron_affinity_hse06_eV": 1.36, "gap_at_face_eV": 2.54, "tensile_surface_stress_averaged_over_directions_N_per_m": 0.5, "outer_atoms_move_out_from_slab_middle_A": {"H": 0.03}, "moment_within_spheres_of_topmost_atoms_μB": {"V": 0.71}, "their_moment_within_spheres_in_the_crystal_μB": {"V": 0.71}}, "structure": {"cell": {"a": 6.727, "b": 4.869, "c": 8.317, "beta": 90.19}, "sites": [["V", "2a", 0.1472, 0, 0.3364], ["P", "2a", 0.1293, 0.0453, 0.7242], ["O", "2a", 0.0323, 0.7182, 0.1894], ["O", "2a", 0.0782, 0.7394, 0.7258], ["O", "2a", 0.1214, 0.1679, 0.5499], ["O", "2a", 0.3282, 0.1426, 0.245], ["O", "2a", 0.3334, 0.0849, 0.7991], ["N", "2a", 0.3333, 0.5652, 0.9837], ["N", "2a", 0.3351, 0.6898, 0.4396], ["H", "2a", 0.2052, 0.5927, 0.0502], ["H", "2a", 0.2608, 0.5191, 0.4774], ["H", "2a", 0.3479, 0.7272, 0.9057], ["H", "2a", 0.3243, 0.3865, 0.9163], ["H", "2a", 0.437, 0.6328, 0.3546], ["H", "2a", 0.4134, 0.7566, 0.5371], ["H", "2a", 0.4522, 0.5568, 0.0611]], "relaxed_in": "r²SCAN+U+rVV10 (U = 1 eV on V)", "starting_structure": "a measured one from the Crystallography Open Database", "slab": {"atoms": 96, "thickness_A": 20.2, "surface_cell": {"a": 4.87, "b": 8.32, "gamma": 90.0}}}, "ground_state": {"method": "r²SCAN+U+rVV10", "program": "dft", "energy_above_hull_meV_per_atom": 0, "magnetic_order": "ferromagnetic", "kind_of_order_is_decided_in_this_method": false}, "notes_on_the_results": {"notes": ["In HSE06 the crystal and the slab may have their open shells in different states, so its band edges are less sure.", "The remaining notes are on the crystal's structure and ground state.", "The magnetic order is undecided, since the lowest states are too close to rank with confidence."]}, "run_times": {"this_property": ["The learned potential PET-OMat, first guess at the structure, which DFT may not use (32 atoms): 12 s on 4 vCPUs (AMD EPYC).", "The learned potential PET-OMat, screening and relaxations of candidate slabs, 4 runs: from 3.2 min (at most 96 atoms, 1 face) to 12 min (at most 96 atoms, 11 faces) on 16 vCPUs (AMD EPYC), summing to 25 min.", "r²SCAN+U+rVV10 relaxation in a fixed cell, 9 runs (spin-polarised): from 38 s (32 atoms, 45 k-points, 7 steps) to 2.9 min (96 atoms, 12 k-points, cell with vacuum, 8 steps) on 16 vCPUs, summing to 15 min.", "r²SCAN+U+rVV10 single point, 12 runs (spin-polarised): from 11 s (32 atoms, 60 k-points) to 1.9 min (96 atoms, 10 k-points, cell with vacuum) on 16 vCPUs, summing to 12 min.", "r²SCAN+U+rVV10 single point with band energies, 4 runs (spin-polarised): from 16 s (32 atoms, 45 k-points, bands at 1 k-point) to 3.8 min (96 atoms, 15 k-points, bands at 29 k-points, cell with vacuum) on 16 vCPUs (Intel Xeon), summing to 10 min.", "HSE06 single point with band energies (32 atoms, 45 k-points, bands at 3 k-points, spin-polarised): 96 s on 16 vCPUs (Intel Xeon).", "HSE06 single point, 3 runs (64 atoms, 6 k-points, spin-polarised, cell with vacuum): 14 to 50 min each on 16 vCPUs (Intel Xeon), summing to 91 min.", "Together these used 41 vCPU-hours.", "These runs were for 3 cuts of its faces together."]}}